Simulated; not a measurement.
{"step": "CH3OH* → CH3* + OH*", "face": "NiSi(010)", "about": "Part of a network of reactions for the thermal atomic layer deposition of NiSi on itself. The slab was cut from the crystal at rev-vdW-DF2's lattice (a = 5.156, b = 3.364, c = 5.600 Å), and is 6.7 Å thick, with its lowest 40% of atoms held and Ni and Si outermost. In rev-vdW-DF2 its surface energy is 16% above that of the lowest face that was tried, (111), at chemical potentials midway between those of the film's equilibria with its two neighbouring solids. In rev-vdW-DF2's tests of this slab with Cl, CO and an adatom, a finer k-mesh than the energies' moved an energy of adsorption by up to 0.01 eV (0.9%), a wider cell (where the site was the same) by 0.05 eV (3.9%), and more held layers by 0.03 eV (2.3%), where the percentages are of those energies' mean size. Large adsorbates in the wide cell also shift the top atoms sideways, by up to 0.5 Å, which those tests don't cover. ", "method": "Plane-wave PAW DFT in our DFT code. rev-vdW-DF2 made the structures and vibrations, from starts that learned potentials proposed, and r²SCAN+rVV10, optB88-vdW and RPBE are single points on those structures. optB88-vdW is close kin to rev-vdW-DF2, so their agreement shows little, and RPBE has no dispersion, so it binds large fragments too weakly. A star marks what is adsorbed. Each fragment is alone in its cell on a clean face, where a film that grows is crowded and rough. Energies are electronic, with no zero-point energy unless they say so. The slab is Ni40Si40, with its lowest 32 atoms held, in a cell of 1.16 nm² by 22.5 Å, with a dipole correction. Its k-mesh is 2×2 shifted for structures and 3×3 shifted for energies, which are extrapolated from a Gaussian smearing of 0.2 eV. Each energy had a search for lower electronic states. rev-vdW-DF2's also tested for a magnet, and the other methods have spin only where it found one. Wavenumbers are with the slab held still, so by the reduced mass the stretch of a bond to one of its atoms is too low, by up to about half where that atom is much the lighter. Reactants and products are each at their lowest found, and apart, from runs that aren't among those timed here. Free molecules and solids were relaxed in rev-vdW-DF2 too, in cells and meshes of their own, and each method has one cutoff for them and the slab. Atoms count as bonded within 1.22 times the sum of their covalent radii plus 0.1 Å, and hollows of different stacking aren't told apart.", "search": "The learned potential PET-MAD began 18 scans and 40 guesses with the bonds half made, and refined the lowest, which it also tried at 24 other places. Another learned potential climbed from 32 copies of the lowest tops. DFT tried 4 of the lowest paths, and a lower one may exist. Moves between sites and conformers are taken to be faster than the step. One calculator jumped between all these structures, which is the likely cause of any warning on its trajectory's energy.", "known_errors": ["Against 15 barriers of small molecules on Ru, Rh, Ir and NiAl, derived from measurements (three are those of functionals that match molecular beams, one of them RPBE), the mean absolute error was 0.41 eV (46% of the mean size) in rev-vdW-DF2, 0.50 (55%) in r²SCAN+rVV10, 0.35 (39%) in optB88-vdW and 0.16 (18%) in RPBE. On average rev-vdW-DF2 put the 7 from the gas 0.56 eV (77%) too low, the 5 splittings on the surface 0.29 eV (31%) too low and the 3 recombinations 0.28 eV (22%) too high. In rev-vdW-DF2, 29 differences between them of over 0.2 eV (0.87 on average) were 58% off, and 86% had the right sign. So rev-vdW-DF2 missed our pass mark (0.2 eV and 25%, with differences under 50% off and 85% right in sign). RPBE met it. Trends between faces are barely tested. No measured case had a halogen, a precursor or a large ligand, or was on Mo or a silicide.", "A random 162 steps were searched again on PET-MAD alone, about three times as hard and from another seed. In rev-vdW-DF2 its top was over 0.1 eV lower (about 14% of a typical barrier) in 24, and that much higher in 11. Only 10 of the lower ones were converged saddles that lead to the products, and those were at most 0.5 eV lower.", "As a test of the program alone, VASP made r²SCAN+rVV10 single points on the same structures for 1099 steps of smaller fragments without spin. Its barriers differed from our DFT code's by a mean 0.004 eV (0.6% of their mean size), and by at most 0.03."], "outcome": "The top is a saddle that was converged on DFT's forces, with a negative curvature along its mode. DFT relaxations from its two sides gave the structures before and after it. Those could stop at 0.05 eV/Å, so either may be a shelf and no true minimum.", "top_above_the_reactants_eV": {"rev-vdW-DF2": 1.09, "r²SCAN+rVV10": 1.08, "optB88-vdW": 1.01, "RPBE": 1.02, "range": "0.08 eV, 8% of their mean size (0.08 eV without RPBE)"}, "top_above_the_free_molecule_eV": {"rev-vdW-DF2": 0.23, "r²SCAN+rVV10": 0.03, "optB88-vdW": 0.16, "RPBE": 0.8, "range": "0.77 eV, 252% of their mean size (0.20 eV without RPBE)", "signs": "too near zero to tell"}, "reaction_energy_eV": {"rev-vdW-DF2": -1.74, "r²SCAN+rVV10": -1.99, "optB88-vdW": -1.78, "RPBE": -1.73, "range": "0.26 eV, 14% of their mean size (0.25 eV without RPBE)", "signs": "agree"}, "rates": {"about": "By transition-state theory, at kT/h over the highest in free energy of the top and the two sides, with no tunnelling, diffusion or count of equivalent paths. Where two fragments meet, a constant is per site, and is to be multiplied by both coverages. The adsorbate's atoms vibrate harmonically on a rigid slab, with imaginary modes and those under 50 cm⁻¹ raised to that, which understates the entropy of what is loosely bound.", "°C": [200, 300, 400], "forward": {"rev-vdW-DF2_zero_point_change_to_the_top_eV": -0.14, "rev-vdW-DF2_prefactor_over_the_top_at_300_°C_per_s": "4.2e+13", "log10_rate_constant_per_s": {"rev-vdW-DF2": [3.4, 5.3, 6.6], "r²SCAN+rVV10": [3.5, 5.4, 6.7], "optB88-vdW": [4.2, 6.0, 7.2], "RPBE": [4.1, 5.9, 7.2], "range": [0.8, 0.7, 0.6], "range_without_RPBE": [0.8, 0.7, 0.6]}}, "backward": {"rev-vdW-DF2_zero_point_change_to_the_top_eV": -0.07, "rev-vdW-DF2_prefactor_over_the_top_at_300_°C_per_s": "7.1e+13", "log10_rate_constant_per_s": {"rev-vdW-DF2": [-15.6, -10.4, -6.8], "r²SCAN+rVV10": [-18.2, -12.5, -8.5], "optB88-vdW": [-15.3, -10.1, -6.5], "RPBE": [-14.8, -9.8, -6.2], "range": [3.4, 2.7, 2.3], "range_without_RPBE": [2.9, 2.4, 2.0]}}, "from_the_gas": {"about": "Of an ideal gas that is trapped at every collision, and then either leaves or takes this step, on 15 sites a nm².", "collisions_per_site_and_s_at_10_Pa": [14000.0, 13000.0, 12000.0], "log10_chance_per_collision": {"rev-vdW-DF2": [-4.2, -3.7, -3.4], "r²SCAN+rVV10": [-2.1, -2.0, -1.9], "optB88-vdW": [-3.4, -3.1, -2.8], "RPBE": [-10.2, -8.7, -7.6], "range": [8.1, 6.7, 5.7], "range_without_RPBE": [2.1, 1.7, 1.5]}}}, "in_rev-vdW-DF2": {"apart": {"CH3OH*": "O to 1 Si", "CH3*": "C to 1 Si", "OH*": "O to 1 Si"}, "along_the_path": {"before": {"eV_against_the_top_on_the_structures_mesh": -1.06, "parting_C1–O5_Å": 1.47, "bonded": "O to 1 Si"}, "top": {"eV_against_the_top_on_the_structures_mesh": 0.0, "parting_C1–O5_Å": 2.13, "bonded": "O to 1 Si"}, "after": {"eV_against_the_top_on_the_structures_mesh": -2.75, "parting_C1–O5_Å": 3.09, "bonded": "C to 1 Si; O to 1 Si"}}, "at_the_top": {"bonds_to_the_slab_Å": {"O5–Si(s)": [1.73]}, "own_bonds_Å": {"C1–H2": 1.09, "C1–H3": 1.09, "C1–H4": 1.09, "O5–H6": 0.98}, "bader_charge_e": -0.52, "bader_charges_e": {"C1": 0.01, "H2": 0.07, "H3": 0.06, "H4": 0.07, "O5": -1.29, "H6": 0.55}, "work_function_eV": {"clean": 5.01, "with_it": 4.54}, "moment_of_the_cell_μB": 0.5, "largest_move_of_a_slab_atom_Å": 0.12, "wavenumbers_cm-1": "358i 52 66 85 137 159 399 474 549 587 886 897 1357 1364 3002 3172 3206 3430", "structure_Å": "C1 0.00 0.00 2.96; H2 0.82 -0.34 2.33; H3 -0.91 -0.60 2.99; H4 0.20 0.71 3.76; O5 -0.69 1.52 1.63; H6 -1.67 1.38 1.63; Si(s) -0.04 1.70 0.04"}}, "notes": ["No barrier was sought between the gas and its adsorbed state."], "run_times": ["a search for a fragment's poses with the learned potential PET-MAD (86 atoms): 411 s on 16 vCPUs (Intel Xeon).", "a search for a step's saddles with the learned potential PET-MAD (86 atoms): 4,229 s on 16 vCPUs (Intel Xeon).", "rev-vdW-DF2 search for a saddle and its ends in our DFT code, with the learned potential PET-MAD choosing the steps, 3 runs (86 atoms): 719 to 1,907 s each on 16 vCPUs (AMD EPYC).", "rev-vdW-DF2 relaxation of a slab in our DFT code (80 atoms): 40 s on 16 vCPUs (Intel Xeon).", "rev-vdW-DF2 single point on a slab in our DFT code, with a search for lower electronic states, 4 runs (80 to 86 atoms): 25 to 663 s each on 16 vCPUs (AMD EPYC, Intel Xeon).", "r²SCAN+rVV10 single point on a slab in our DFT code, with a search for lower electronic states, 3 runs (80 to 86 atoms): 243 to 1,149 s each on 16 vCPUs (AMD EPYC, Intel Xeon).", "optB88-vdW single point on a slab in our DFT code, with a search for lower electronic states, 3 runs (80 to 86 atoms): 48 to 592 s each on 16 vCPUs (AMD EPYC, Intel Xeon).", "RPBE single point on a slab in our DFT code, with a search for lower electronic states, 3 runs (80 to 86 atoms): 28 to 517 s each on 16 vCPUs (AMD EPYC, Intel Xeon).", "searches for saddles and their ends with a learned potential, and not DFT (86 atoms): 26 s on one shared H100.", "rev-vdW-DF2 force constants of an adsorbate by finite differences in our DFT code, 2 runs (86 atoms): 678 to 1,579 s each on 16 vCPUs (AMD EPYC, Intel Xeon)."]}